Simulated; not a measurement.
{"formula": "Y3Ni4Zn2", "space_group": "C2/m", "property": "optical response and colour of a metal", "method": {"name": "r²SCAN", "program": "dft", "known_error": "In our tests on 21 metals, its reflectance near 633 nm missed the measured one by 4 percentage points in the median, but by 19 to 28 in copper, TiN and AuAl₂, and in an earlier test by 38 in VN."}, "notes": ["The spectrum is that of independent particles, without local fields or spin–orbit coupling. The free electrons' damping isn't calculated, but taken as 0.1 eV. The transitions between bands are smeared by 0.1 eV, and their lifetimes, which would smooth peaks and dips, are left out.", "A reflectance is a flat surface's at normal incidence, and the colour is that of its mirror reflection in daylight. They and ε are means over polarisations. The film is free-standing and has that mean ε, and the sunlight is AM1.5G. The sphere is far smaller than the wavelength, and a value for a range is a mean over photon energy.", "The lowest plasmon is taken as the first energy at which ε₁ rises through zero with an ε₂ under 2, or under 5 if that zero is sharp. The strongest peak of energy loss can lie far higher. Over 8 eV ε₁ often grazes zero, so the plasmon can be many eV wide, and another zero could have counted. Its energy hasn't been tested against measurement."], "values": {"unscreened_plasma_energy_of_free_electrons_eV": 3.59, "least_unscreened_plasma_energy_over_polarisations_eV": 2.78, "polarisation_of_plasmon_and_onset": "in the direction in which the crystal conducts best", "lowest_plasmon_eV": 13.07, "interband_onset_eV": null, "reflectance_percent": {"450 nm": 55, "550 nm": 56, "633 nm": 57, "650 nm": 57}, "permittivity_at_633_nm": {"ε1": -3.0, "ε2": 18}, "interband_ε2": {"0.5 eV": 84, "0.75 eV": 52, "1 eV": 35, "1.25 eV": 24, "1.5 eV": 21, "2 eV": 18, "3 eV": 12, "5 eV": 4.5}, "plasmonic_quality_−ε1/ε2_at_633_nm": 0.16, "colour_CIELAB": {"L*": 80, "a*": 0, "b*": 1, "C*": 1}, "sunlight_absorbed_by_an_opaque_piece_percent": 38, "daylight_through_a_10_nm_film_percent": 26, "width_of_hyperbolic_range_eV": 0.0, "absorption_of_a_small_sphere_in_water_um2_per_um3": {"400 to 700 nm": 18, "700 to 1350 nm": 5.5}, "mean_interband_ε2_from_800_to_2500_nm": 39}, "structure": {"cell": {"a": 9.569, "b": 4.089, "c": 8.128, "beta": 98.43}, "sites": [["Y", "2a", 0, 0, 0], ["Y", "4i", 0.3757, 0, 0.6232], ["Ni", "4i", 0.0839, 0, 0.6332], ["Ni", "4i", 0.2672, 0, 0.9169], ["Zn", "4i", 0.3179, 0, 0.2218]], "relaxed_in": "r²SCAN", "starting_structure": "a calculated one from the Alexandria database"}, "ground_state": {"method": "r²SCAN", "program": "dft", "energy_above_hull_meV_per_atom": 15, "magnetic_order": "none"}, "notes_on_the_results": {"notes": ["The free electrons' plasma energy is 3.59 eV (4.4 along b, 3.4 at 5° from c and 2.8 nearly perpendicular to the bc plane). The plasmon is given for light polarised in the direction in which the crystal conducts best. That polarisation's ε₁ first rises through zero at 5.38 eV, but with an ε₂ of 4.4 that is too damped to count as a plasmon. With such a loss a zero counts only if its width is under a fifth of its energy, and this one's width is more than that energy. The lowest zero that is sharp, or has little loss, is the plasmon at 13.07 eV.", "For light polarised in the direction in which the crystal conducts best, the ε₂ of the transitions between bands is already over 1 at 0.3 eV, the lowest energy that is looked at, so no onset is given. A clear window, in which it stays under 1 just above the plasmon, is looked for only where the plasmon lies under 5 eV.", "At 633 nm, by axis, ε is −6.3 + 20i at 24° from c, −5.5 + 14i along b and 2.7 + 21i at 15° from a. Depending on the polarisation, the reflectance runs from 53 to 60%, a contrast of 7 points.", "The absorption of a small sphere of it in water has no strong, clear peak between 0.5 and 5 eV, but rises to 94 μm² per μm³ by 5 eV. The sphere's plasmon needs ε₁ near −3.5 and a small ε₂.", "From 1.27 eV to 2.39 eV, ε₁ is negative for one polarisation and positive for another, and that is the widest of several such stretches. But to count as hyperbolic it has to be larger in size than ε₂ in both, and no such range is 0.05 eV wide. Within that stretch it comes nearest at 1.68 eV, where ε is −9.3 + 15i along b and 4.9 + 20i at 14° from a."]}, "run_times": {"this_property": ["r²SCAN single point with independent-particle optics (9 atoms, 432 k-points, 216-point k-mesh for the optics, 148 bands, k·p interpolation between the k-points): 35 s on 16 vCPUs (AMD EPYC)."]}}